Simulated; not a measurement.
{"formula": "VMnAl", "space_group": "I4mm", "property": "orbital make-up of the electronic states", "method": {"name": "r²SCAN, with Löwdin's projections of the states", "program": "our DFT code", "known_error": "In our tests on 61 crystals, our DFT code and VASP agreed within 0.05 eV on a centre and 1 point on a share nine times in ten, but another choice of orbitals often changes a share by 10 to 60% of itself, and typically moves a centre by 0.1 eV, or by 0.3 for an early metal's d and 0.7 for a metal's p."}, "notes": ["Our DFT code projects the states on free atoms' orbitals, made orthogonal by Löwdin's method, and our own script averages over energy, so counts and shares are approximate.", "A shell's centre is the mean energy of the middle 80% of its filled states, over all its element's atoms, and its marks are the means around their 10% and 90% points. Its count includes its share of the bonds, so a formally empty shell has one too.", "Energies are from the Fermi level, and states are counted down to −12 eV, or −17 for V 3d and Al 3p. A shell may have gaps between its marks, so its centre is a mean and needn't be a level. Weight in a distant band can pull a mark far out, and the centre too.", "Densities of states are of both spins, and are converged to about 5%, except beside narrow peaks and in dips. Those at the Fermi level are averaged over about 0.1 eV, so beside a steep edge they take in its tail.", "The rest of the states lies in shells that aren't named, such as most elements' outer s, or in no orbital, as between the atoms. Most metals' empty p shells aren't projected on, so their neighbours' counts and shares take in part of that weight.", "The remaining notes are on the crystal's structure and ground state.", "r²SCAN can give a metal moments that are too large, or that the real one lacks, and can choose the wrong order.", "r²SCAN's large moments on V made several metals' volumes over 5% too large in our tests."], "caution": "The crystal's structure or ground state is in some doubt; see the notes after the results.", "structure": {"cell": {"a": 3.086, "c": 8.77}, "sites": [["V", "2a", 0, 0, 0], ["Mn", "2a", 0, 0, 0.3529], ["Al", "2a", 0, 0, 0.6787]], "relaxed_in": "r²SCAN", "starting_structure": "a calculated one from the Open Quantum Materials Database"}, "values": {"filled_shells": {"V 3d": {"electrons_per_atom": 4.0, "centre_eV": -1.73, "lower_mark_eV": -3.8, "upper_mark_eV": -0.5}, "Mn 3d": {"electrons_per_atom": 5.8, "centre_eV": -2.53, "lower_mark_eV": -3.9, "upper_mark_eV": -1.0}, "Al 3p": {"electrons_per_atom": 2.6, "centre_eV": -3.27, "lower_mark_eV": -6.5, "upper_mark_eV": -1.0}}, "states_at_the_fermi_level_per_eV_per_atom": 0.31, "mean_states_per_eV_per_atom_in_ranges_from_the_fermi_level": {"−1.5 to 0 eV": 0.86, "−0.3 to 0 eV": 0.48, "0 to 0.3 eV": 0.32, "0 to 1.5 eV": 0.69}, "shares_at_the_fermi_level_percent": {"V 3d": 46, "Mn 3d": 27, "Al 3p": 12, "the rest": 15}, "states_at_the_fermi_level_per_eV_per_atom_of_its_element": {"V 3d": 0.43, "Mn 3d": 0.25, "Al 3p": 0.11}}, "ground_state": {"method": "r²SCAN", "program": "our DFT code", "energy_above_hull_meV_per_atom": 31, "magnetic_order": "antiferromagnetic"}, "notes_on_the_results": {"notes": ["Within 1.5 eV of the Fermi level the density of states, per eV and atom and averaged over about 0.1 eV, is highest (1.49) at +1.20 eV. Within 1.5 eV of the Fermi level it is lowest (0.30) at +0.05 eV.", "The remaining notes are on the crystal's structure and ground state.", "Against the structure on which the magnetic orders were first compared, the lowest one's relaxation strains the crystal by up to 3.5%."]}, "run_times": {"this_property": ["Our DFT code, r²SCAN single point with density of states (6 atoms, 576 k-points, 3,528-point k-mesh for the density of states, spin-polarised): 19 s on 16 vCPUs (AMD EPYC)."]}}